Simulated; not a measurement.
{"formula": "Sc6BiSb5", "space_group": "C2/m", "property": "Bader charges", "method": {"name": "r²SCAN+rVV10, with Bader's analysis of the density", "program": "our DFT code", "known_error": "In our tests on over 100 crystals, our DFT code's and VASP's mean charges of an element differed by 0.01 e in the median, and by about 0.3 e at most, in perchlorates, where our DFT code's match a calculation with all the electrons."}, "notes": ["A Bader charge is not an oxidation state: in a salt it's usually smaller, and in an alloy it also counts how the atoms share the space.", "Our own script averages the atoms' charges, and gives any maximum of the density on a bond between two like atoms of a non-metal or metalloid to those atoms.", "Electrons between the atoms, as in an electride, count as an atom's unless the density has a maximum there.", "The values leave out spin–orbit coupling."], "values": {"mean_charges_e": {"Sc": 1.57, "Bi": -1.47, "Sb": -1.6}, "mean_basin_volumes_Å3": {"Sc": 12.3, "Bi": 39.2, "Sb": 38.4}}, "structure": {"cell": {"a": 7.201, "b": 12.466, "c": 7.205, "beta": 109.45}, "sites": [["Sc", "4i", 0.254, 0, 0.7489], ["Sc", "8j", 0.2469, 0.3312, 0.7472], ["Bi", "2a", 0, 0, 0], ["Sb", "2d", 0, 0.5, 0.5], ["Sb", "4g", 0, 0.333, 0], ["Sb", "4h", 0, 0.1651, 0.5]], "relaxed_in": "r²SCAN+rVV10", "starting_structure": "a calculated one from the Alexandria database"}, "ground_state": {"method": "r²SCAN+rVV10", "program": "our DFT code", "energy_above_hull_meV_per_atom": 2, "magnetic_order": "none"}, "run_times": {"this_property": ["Our DFT code, r²SCAN+rVV10 single point with Bader charges (12 atoms, 288 k-points): 22 s on 16 vCPUs (AMD EPYC)."]}}